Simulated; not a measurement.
{"step": "TiCl4* → TiCl3* + Cl*", "covered_by": "H*, 24 in the cell, or 17.1 a nm²", "face": "Al₃Ti(110)", "about": "Part of a network of reactions for the thermal atomic layer deposition of Al3Ti on itself. The slab was cut from the crystal at rev-vdW-DF2's lattice (a = 3.833, c = 8.610 Å), and is 8.1 Å thick, with its lowest 57% of atoms held and Al outermost. In rev-vdW-DF2 it had the lowest surface energy of 23 endings of 9 low-index faces that aren't polar, each in its smallest cell, at chemical potentials midway between those of the film's equilibria with its two neighbouring solids. In rev-vdW-DF2's tests of this slab with Cl, CO and an adatom, a finer k-mesh than the energies' moved an energy of adsorption by up to 0.03 eV (1.9%), a wider cell (where the site was the same) by 0.007 eV (0.5%), and more held layers by 0.07 eV (4.5%), where the percentages are of those energies' mean size.", "method": "Plane-wave PAW DFT in our DFT code. rev-vdW-DF2 made the structures and vibrations, from starts that learned potentials proposed, and r²SCAN+rVV10, optB88-vdW and RPBE are single points on those structures. optB88-vdW is close kin to rev-vdW-DF2, so their agreement shows little. RPBE has no dispersion, so it binds large fragments too weakly, to the slab and to each other. A star marks what is adsorbed. Energies are electronic, with no zero-point energy unless they say so. PET-MAD ran with D3 dispersion. The slab is Al66Ti18, with its lowest 48 atoms held, in a cell of 1.40 nm² by 27.5 Å, with a dipole correction. Its k-mesh is 2×2 shifted for structures and 3×3 shifted for energies, which are extrapolated from a Gaussian smearing of 0.2 eV. Each energy had a search for lower electronic states. rev-vdW-DF2's also tested for a magnet, and the other methods have spin only where it found one. In a bond or a structure the slab's atoms are marked (s) and the layer's (l), and z is from the slab's highest atom under the layer alone. Atoms count as bonded within 1.22 times the sum of their covalent radii plus 0.1 Å, and hollows of different stacking aren't told apart. Wavenumbers are with the slab held still, so by the reduced mass the stretch of a bond to one of its atoms is too low, by up to about half where that atom is much the lighter. The layer is held still too, so the stretch of a heavy atom's bond to one of its light atoms can be several times too low. The layer's copies are spectators, and whatever the equation names is added to them. Every structure has that same count, which stay whole on the slab but are arranged anew, and its energy is taken against the layer alone, as its own search arranged it, which needn't be the lowest way. What is added can squeeze the spectators into the rest of a small cell, which can cost more than on a wide face at this coverage. Only a metal atom that is added, bare or in a complex, may bond to spectators, and not if one of its ligands is their like. Any other bond to one counts as another species, and so as another step. Whether such a layer would form, or last at a process's temperature, isn't tested here. Each reactant and product is at its lowest found, in a cell of its own with the whole layer. But TiCl4* was sought by landing the free molecule, so a lower form may lie behind a barrier. A path may pass through such a form, and the values still count from the given one.", "the_layer_alone_in_rev-vdW-DF2": {"copies_by_their_bonds": {"H to 2 Al": 11, "H to 1 Al and 1 Ti": 8, "H to 2 Al and 1 Ti": 5}}, "search": "The learned potential PET-MAD began 18 scans and 40 guesses with the bonds half made, tried tops in 80 further arrangements of the spectators, and refined the lowest. DFT tried 3 of its lowest paths, and a lower one may exist. Moves between sites, of the spectators too, are taken to be faster than the step.", "known_errors": ["Against 15 barriers of small molecules on Ru, Rh, Ir and NiAl, derived from measurements (three are those of functionals that match molecular beams, one of them RPBE), the mean absolute error was 0.41 eV (46% of the mean size) in rev-vdW-DF2, 0.50 (55%) in r²SCAN+rVV10, 0.35 (39%) in optB88-vdW and 0.16 (18%) in RPBE. On average rev-vdW-DF2 put the 7 from the gas 0.56 eV (77%) too low, the 5 splittings on the surface 0.29 eV (31%) too low and the 3 recombinations 0.28 eV (22%) too high. In rev-vdW-DF2, 29 differences between them of over 0.2 eV (0.87 on average) were 58% off, and 86% had the right sign. So rev-vdW-DF2 missed our pass mark (0.2 eV and 25%, with differences under 50% off and 85% right in sign). RPBE met it. Trends between faces are barely tested. No measured case had a halogen, a precursor or a large ligand, or was on Mo or a silicide.", "In all 26 whole reactions that were checked against tabulated enthalpies (of metal halides, carbonyls and RuO₄), all four methods put the way from the gaseous precursor to the film too far uphill, by a mean 1.6 to 1.9 eV a molecule (47% to 57% of the mean size). Their spread doesn't show this error, and how it's shared among the steps is unknown.", "That check is of clean faces. Among spectators only two values were checked, water's binding among O on Ru and CO's barrier to burning among O on Rh (with 0.44 of a layer, against the measured 0.5), and the mean absolute error was 0.18 eV (20% of the mean size) in rev-vdW-DF2, 0.33 (37%) in r²SCAN+rVV10, 0.18 (21%) in optB88-vdW and 0.27 (30%) in RPBE. These are too few for a pass.", "A lower arrangement may exist. A fragment that is no step's reactant has seldom had such a start.", "Of 161 random states and tops on covered faces, a search twice as long from another seed found one lower by over 0.1 eV for 29 (18%), by 1.12 eV at most, and only a higher one for 25. It found one for 1 of the 2 that had none.", "In 14 random cases with no spin in the narrower cells, VASP's r²SCAN+rVV10 gave the saddles' heights over their two ends within 0.008 eV of this program's on average (1.0% of their mean size), and 0.04 eV at worst."], "outcome": "The top is a saddle that was converged on DFT's forces, with a negative curvature along its mode. DFT relaxations from its two sides gave the structures before and after it. Those could stop at 0.05 eV/Å, so either may be a shelf and no true minimum.", "top_above_the_reactants_eV": {"covered": {"rev-vdW-DF2": 0.1, "r²SCAN+rVV10": 0.2, "optB88-vdW": 0.11, "RPBE": 0.22, "range": "0.12 eV, 76% of their mean size (0.10 eV without RPBE)"}, "clean": {"rev-vdW-DF2": 0.56, "r²SCAN+rVV10": 0.51, "optB88-vdW": 0.54, "RPBE": 0.4}}, "top_above_the_free_molecule_eV": {"covered": {"rev-vdW-DF2": -1.14, "r²SCAN+rVV10": -1.39, "optB88-vdW": -1.33, "RPBE": 0.12, "range": "1.51 eV, 152% of their mean size (0.25 eV without RPBE)", "signs": "differ, but only by RPBE's"}, "clean": {"rev-vdW-DF2": -1.78, "r²SCAN+rVV10": -1.96, "optB88-vdW": -1.83, "RPBE": -0.67}}, "rise_of_the_top_from_the_clean_face_eV": {"rev-vdW-DF2": 0.64, "r²SCAN+rVV10": 0.57, "optB88-vdW": 0.5, "RPBE": 0.79, "range": "0.29 eV, 46% of their mean size (0.14 eV without RPBE)", "signs": "agree"}, "entrance": "PET-MAD pressed the molecule through the layer onto the slab and lifted it off in several ways, and DFT relaxed only the highest point of the lowest one or two, with the height of its centre held and springs that keep its bonds from stretching far, which can raise it. A point whose layer then moved by over 0.8 Å is passed over, so the easiest way in may be lower. It lay 3.4 Å from the slab, and at -0.44 eV against the free molecule in rev-vdW-DF2. So no clear barrier over the gas was seen, but the potential may hide one further in.", "rates": {"about": "By transition-state theory, at kT/h over the highest in free energy of the top and the two sides, with no tunnelling, diffusion or count of equivalent paths. Where two fragments meet, a constant is per site, and is to be multiplied by both coverages. The adsorbate's atoms vibrate harmonically on a rigid slab, with imaginary modes and those under 50 cm⁻¹ raised to that, which understates the entropy of what is loosely bound. They leave out the layer's own vibrations and the entropy of its arrangements. The products apart have no energy here, so no rise to them is counted.", "°C": [200, 300, 400], "forward": {"rev-vdW-DF2_zero_point_change_to_the_top_eV": 0.0, "rev-vdW-DF2_prefactor_over_the_top_at_300_°C_per_s": "6.9e+11", "log10_rate_constant_per_s": {"rev-vdW-DF2": [10.8, 11.0, 11.1], "r²SCAN+rVV10": [9.7, 10.1, 10.4], "optB88-vdW": [10.7, 10.9, 11.0], "RPBE": [9.4, 9.9, 10.2], "range": [1.4, 1.1, 0.9], "range_without_RPBE": [1.1, 0.9, 0.7]}}, "from_the_gas": {"about": "Of an ideal gas that is trapped at every collision, and then either leaves or takes this step, on 15 sites a nm². It assumes a free way to where the path begins, which may be a ready hole in the layer, so the real chance may be orders of magnitude lower.", "collisions_per_site_and_s_at_10_Pa": [5900.0, 5300.0, 4900.0], "log10_chance_per_collision_if_the_way_in_is_free": {"rev-vdW-DF2": [0.0, 0.0, 0.0], "r²SCAN+rVV10": [0.0, 0.0, 0.0], "optB88-vdW": [0.0, 0.0, 0.0], "RPBE": [-6.3, -5.9, -5.5], "range": [6.3, 5.9, 5.5], "range_without_RPBE": [0.0, 0.0, 0.0]}}}, "in_rev-vdW-DF2": {"apart": {"TiCl4*": "Ti to 1 Al; Cl to 1 Al (×2); Ti to a spectator's H"}, "along_the_path": {"before": {"eV_against_the_top_on_the_structures_mesh": -0.04, "parting_Ti1–Cl2_Å": 2.47, "bonded": "Ti to 1 Al; Cl to 1 Al (×2); Ti to a spectator's H"}, "top": {"eV_against_the_top_on_the_structures_mesh": 0.0, "parting_Ti1–Cl2_Å": 2.7, "bonded": "Ti to 1 Al; Cl to 1 Al (×2); Ti to a spectator's H (×2)"}, "after": {"eV_against_the_top_on_the_structures_mesh": -0.12, "parting_Ti1–Cl2_Å": 3.54, "bonded": "Ti to 2 Al; Cl to 1 Al (×2); Ti to a spectator's H (×2)"}}, "at_the_top": {"bonds_to_the_slab_Å": {"Ti1–Al(s)": [2.82], "Cl2–Al(s)": [2.27], "Cl5–Al(s)": [2.41]}, "own_bonds_Å": {"Ti1–Cl2": 2.7, "Ti1–Cl3": 2.22, "Ti1–Cl4": 2.25, "Ti1–Cl5": 2.38}, "bader_charge_e": -0.83, "bader_charges_e": {"Ti1": 1.76, "Cl2": -0.76, "Cl3": -0.52, "Cl4": -0.58, "Cl5": -0.74}, "work_function_eV": {"the_layer_alone": 4.11, "with_it": 4.93}, "moment_of_the_cell_μB": 0.52, "wavenumbers_cm-1": "31i 53 59 78 85 99 117 123 153 174 215 244 291 389 428", "to_the_nearest_spectators_Å": ["Ti1–H(l) 1.80", "Ti1–H(l) 1.97", "Cl2–H(l) 2.89"], "structure_Å": "Ti1 0.00 0.00 2.33; Cl2 -2.68 -0.17 2.08; Cl3 -0.34 1.42 3.99; Cl4 -0.08 -2.15 2.98; Cl5 2.36 0.32 2.23; Al(s) -0.61 0.98 -0.25; Al(s) -3.52 0.55 0.09; Al(s) 2.13 0.85 -0.11; H(l) -0.46 1.44 1.34; H(l) -0.08 -0.61 0.46; H(l) -2.28 1.84 0.04"}}, "notes": ["TiCl4* is bound differently on the clean face (Ti to 4 Al and 1 Ti; Cl to 1 Al (×4)), so the two faces' values are of unlike states.", "The top's structure and vibrations were found without spin. Its single point has spin, which lowers it by 0.02 eV in rev-vdW-DF2."], "doubts": ["Some of these results are doubtful; see the notes after them."], "notes_on_the_results": {"doubts": ["In rev-vdW-DF2 1 of 7 starts of TiCl4* didn't stay as they were. The lowest of those became TiCl3* + Cl*, 0.23 eV below the given state, which may be short-lived.", "The clean face's top has a moment in r²SCAN+rVV10 that differs from rev-vdW-DF2's by over 2 μB, so that energy may include the slab's own magnetism."]}, "run_times": ["a search for a fragment's layers with the learned potential PET-MAD (117 atoms): 3,284 s on 16 vCPUs (AMD EPYC).", "anneals by molecular dynamics, and relaxations with a learned potential, and not DFT (108 atoms): 107 s on one shared H100.", "relaxations with a learned potential, and not DFT (108 atoms): 2 s on one shared H100.", "rev-vdW-DF2 relaxation of a slab in our DFT code, 5 runs (108 atoms): 65 to 97 s each on 16 vCPUs (AMD EPYC, Intel Xeon).", "rev-vdW-DF2 single point on a slab in our DFT code, with a search for lower electronic states, 4 runs (108 to 113 atoms): 59 to 537 s each on 16 vCPUs (AMD EPYC, Intel Xeon).", "a search for a fragment's poses with the learned potential PET-MAD (89 atoms): 658 s on 16 vCPUs (AMD EPYC).", "a search for a step's saddles with the learned potential PET-MAD, 2 runs (89 to 113 atoms): 764 to 1,359 s each on 16 vCPUs (AMD EPYC).", "a search for a fragment's poses among spectators with the learned potential PET-MAD (113 atoms): 993 s on 16 vCPUs (AMD EPYC).", "rev-vdW-DF2 search for a saddle and its ends in our DFT code, with the learned potential PET-MAD choosing the steps (113 atoms): 829 s on 16 vCPUs (AMD EPYC).", "r²SCAN+rVV10 single point on a slab in our DFT code, with a search for lower electronic states (108 atoms): 124 s on 16 vCPUs (AMD EPYC).", "optB88-vdW single point on a slab in our DFT code, with a search for lower electronic states (108 atoms): 44 s on 16 vCPUs (AMD EPYC).", "RPBE single point on a slab in our DFT code, with a search for lower electronic states (108 atoms): 29 s on 16 vCPUs (AMD EPYC).", "r²SCAN+rVV10 single point on a slab in our DFT code, with a search for lower electronic states (113 atoms): 332 s on 32 vCPUs (AMD EPYC).", "optB88-vdW single point on a slab in our DFT code, with a search for lower electronic states (113 atoms): 123 s on 32 vCPUs (AMD EPYC).", "RPBE single point on a slab in our DFT code, with a search for lower electronic states (113 atoms): 103 s on 32 vCPUs (AMD EPYC).", "rev-vdW-DF2 force constants of an adsorbate by finite differences in our DFT code (113 atoms): 866 s on 16 vCPUs (Intel Xeon)."]}